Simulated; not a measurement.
{"formula": "Rb4GeTcS6", "space_group": "P1", "property": "band gap", "method": {"name": "HSE06, without phonons or spin–orbit coupling", "program": "dft", "known_error": "In our one test on a magnet of a 4d or 5d metal HSE06's gap was about 2 eV wider than the measured one, and in 44 magnetic insulators of 3d metals it missed by 0.7 eV on average."}, "notes": ["Whether the gap is direct is judged in the zone of the magnetic cell, which is twice as large as the crystal's primitive cell and folds its bands.", "An atomic sphere holds only a third to three quarters of a 4d or 5d ion's spin.", "The remaining notes are on the crystal's structure and ground state.", "r²SCAN+rVV10 can choose the wrong magnetic order, or give one to a crystal that really has none."], "structure": {"cell": {"a": 6.781, "b": 7.307, "c": 8.728, "alpha": 71.88, "beta": 69.27, "gamma": 65.15}, "sites": [["Rb", "1a", 0, 0, 0], ["Rb", "1a", 0.1745, 0.3786, 0.2853], ["Rb", "1a", 0.429, 0.731, 0.4538], ["Rb", "1a", 0.7635, 0.628, 0.8194], ["Ge", "1a", 0.7238, 0.1294, 0.4447], ["Tc", "1a", 0.4579, 0.2434, 0.8316], ["S", "1a", 0.2672, 0.5598, 0.87], ["S", "1a", 0.3752, 0.1624, 0.6364], ["S", "1a", 0.4738, 0.0037, 0.0554], ["S", "1a", 0.7095, 0.3686, 0.2214], ["S", "1a", 0.7999, 0.2129, 0.6499], ["S", "1a", 0.9163, 0.8138, 0.4078]], "relaxed_in": "r²SCAN+rVV10", "starting_structure": "a calculated one from the Open Quantum Materials Database"}, "values": {"band_gap_eV": 2.02, "gap_type": "direct", "least_direct_gap_eV": 2.02, "sizes_of_the_largest_moments_within_atomic_spheres_μB": {"Tc": 0.58}}, "ground_state": {"method": "r²SCAN+rVV10", "program": "dft", "energy_above_hull_meV_per_atom": 61, "band_gap_eV": 1.14, "magnetic_order": "antiferromagnetic"}, "run_times": {"this_property": ["HSE06 single point with band energies (24 atoms, 12 k-points, bands at 5 k-points, spin-polarised): 93 s on 32 vCPUs (Intel Xeon)."]}}